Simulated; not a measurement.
{"what": "The least recoil energy that knocks Cu off a surface, as in sputtering and in the ion step of plasma atomic layer etching", "surface": "bare Cu(110), then modified (added Cl: 6 in the cell, or 8.4 per nm²)", "kick": "It's given to the Cu atom, along the outward normal.", "series": "Other records change the material, its ending, the modifier, its coverage, the kicked atoms or the angle.", "method": "Born–Oppenheimer molecular dynamics in plane-wave PAW DFT, with r²SCAN in VASP, a cutoff of 400 eV and no dipole correction. It has a shifted 2×2 mesh, Gaussian smearing of 0.2 eV, whose free energy it follows, and the PAW files Cl and Cu.", "search": "The kicked atoms are given one common velocity, and the rest start still, at 0 K. Velocity Verlet moves them on VASP's forces, with no thermostat and a time step that keeps each move under about 0.1 Å. As bonds stretch, the electrons are solved again from spin-polarised starts, and a lower state is taken. A trial near the threshold then goes back to about where that state became the lower. The energy that it still gains is added to the outward motion of the kicked atoms and their ligands. A trial ends once the leading atom has turned back, or has come clear, with whatever it carries, by 2.5 Å more than the covalent radii's sum and at least 4 Å, or by 0.8 Å less once it's over the whole slab and pulled by under 0.2 eV/Å. One that does neither in 1.6 ps or 700 steps, or that nears the slab's next image, counts as not leaving. One that is clear counts as leaving if it has energy to spare. That is its kinetic energy along the normal, less the binding that remains and the numerical drift of the total energy, of which a hot molecule, or one with atoms that weren't kicked, is charged only its rise's share. The binding comes from the slab and the fragment calculated apart, each neutral and as it stands. Kicks are tried until one that takes it off and one that doesn't lie within 6%. That assumes that a stronger kick never does less, which can fail where the atom runs into others or can take them with it. Where that seemed likely, a weaker kick was tried too.", "limits": "This is one site and one direction, and counts only the first flight. What leaves is taken to be neutral, and the electrons stay in their lowest state that was found. Their total spin is free to change, which a real flight may be too quick for, and would then cost more. There are no vibrations, which would spread the threshold, and no spin–orbit coupling, which would lower it for a heavy open-shell atom. It isn't the ion energy at which sputtering begins, since an ion passes on only part of its energy, and that has to be turned outwards.", "check_against_measurements": "Three thresholds in r²SCAN were checked against electron-beam damage. A threshold's largest part is the energy to free an atom, which was checked by 24 elements' cohesive energies, without zero-point or spin–orbit terms. In r²SCAN those are a mean of 0.36 eV (6%) off, and the differences between elements 0.51 eV (25%), of which 94% have the right sign. The three thresholds meet the marks that were set beforehand, but those differences miss theirs, of 20%, so a comparison between elemental solids is rough. Cu's own cohesive energy is 3.86 eV, 10.7% over the measured one (Kittel, 2005). Its bonds to other elements weren't checked.", "slab": "Cu₆₄Cl₆, over 72 Å². The slab was cut from the bulk crystal, with 8 atomic layers. The lowest 3 are held at the bulk's places. The modified layer is the lowest, in r²SCAN+rVV10 in our DFT code, of those that learned potentials proposed after 7,550 trial structures. A plasma leaves a layer that is less ordered, and often thicker. Its lattice is r²SCAN+rVV10's, from our DFT code. Its free atoms were relaxed in r²SCAN in VASP, to a largest force of 0.03 eV/Å.", "threshold_in_r²SCAN": {"eV": 5.98, "between_eV": [5.915, 6.24], "found": "where the spare energy vanishes, by interpolation", "the_Cu_leaves_just_above_it_as": "CuCl₂"}, "the_kicked_atoms": {"about": "In r²SCAN, before the kick. Bonds are judged by distance, up to 1.25 times the covalent radii's sum, but none is counted between a compound's cations, and only one for an H on a non-metal. Bader's charges scatter by about 0.1 e between like atoms.", "kicked_mass_Da": 63.5, "depth_of_the_Cu_under_the_highest_atom_Å": 1.82, "bonds_to_the_rest_Å": {"Cu–Cu": [2.52, 2.52, 2.52, 2.53, 2.53, 2.54, 2.54], "Cu–Cl": [2.32, 2.33]}, "in_the_way": "Going straight, a kicked Cu would pass 1.84 Å from Cl 68. They're 2.32 Å apart at rest, and their covalent radii sum to 2.34. That atom is carried off too.", "Bader_charges_e": {"the_kicked_Cu": 0.3, "mean_of_the_atoms_that_hold_it": {"Cl": -0.51, "Cu": 0.12}}}, "frozen_removal_energy": {"about": "The energy to take the kicked atoms far away with every atom frozen, theirs and the slab's, as single points on the r²SCAN structure. The slab and the free atoms are each neutral, and each the lowest that a few starting spins led to. The other methods start from r²SCAN's electronic states, and only rVV10 has long-range dispersion. Nothing relaxes, so it's more than a desorption energy.", "eV": {"r²SCAN": 4.49, "r²SCAN+rVV10": 4.78, "PBEsol": 4.79, "RPBE": 3.22}, "the_methods": "agree that it costs energy", "spread_eV": 1.57, "spread_%_of_r²SCAN's": 35.1, "moments_in_r²SCAN_μB": {"free Cu": 1, "the slab that is left": 0.0}}, "trials_in_r²SCAN": [{"kick_eV": 5.915, "outcome": "CuCl₂ comes clear, but would fall back", "after_fs": 411, "steps_calculated": 159, "highest_rise_Å": 4.68, "kinetic_energy_along_the_normal_eV": 0.1, "binding_that_remains_eV": 0.21, "spare_eV": -0.08, "gained_by_changes_of_spin_state_eV": 0.04, "drift_of_the_total_energy_%_of_the_kick": -1.0}, {"kick_eV": 6.24, "outcome": "CuCl₂ leaves", "after_fs": 331, "steps_calculated": 97, "highest_rise_Å": 4.77, "drift_of_the_total_energy_%_of_the_kick": -1.2}, {"kick_eV": 6.583, "outcome": "CuCl₂ leaves", "after_fs": 253, "steps_calculated": 80, "highest_rise_Å": 4.84, "kinetic_energy_along_the_normal_eV": 0.57, "binding_that_remains_eV": 0.39, "spare_eV": 0.19, "gained_by_changes_of_spin_state_eV": 0.02, "drift_of_the_total_energy_%_of_the_kick": -0.3}], "least_energy_of_a_particle_that_could_give_the_kick": {"about": "By the kinematics of one elastic head-on collision, from the r²SCAN threshold. They hold only for one direct hit from behind the atom, as by an electron that has crossed a thin foil, and aren't thresholds for a plasma's ions.", "an_ion_eV": {"He": 26.8, "Ne": 8.18, "Ar": 6.31, "Kr": 6.1, "Xe": 6.81}, "an_electron_keV": 151.0}, "tests_of_the_method": {"The frozen removal energy in r²SCAN on a Γ-centred 3×5 mesh": {"eV": 4.58, "difference_eV": 0.09, "difference_%": 2.0}}, "structure": {"about": "In Å, with atoms counted from 0.", "cell": [[10.07, 0.0, 0.0], [0.0, 7.121, 0.0], [0.0, 0.0, 24.6]], "symbols": ["Cu", "Cu", "Cu", "Cu", "Cu", "Cu", "Cu", "Cu", "Cu", "Cu", "Cu", "Cu", "Cu", "Cu", "Cu", "Cu", "Cu", "Cu", "Cu", "Cu", "Cu", "Cu", "Cu", "Cu", "Cu", "Cu", "Cu", "Cu", "Cu", "Cu", "Cu", "Cu", "Cu", "Cu", "Cu", "Cu", "Cu", "Cu", "Cu", "Cu", "Cu", "Cu", "Cu", "Cu", "Cu", "Cu", "Cu", "Cu", "Cu", "Cu", "Cu", "Cu", "Cu", "Cu", "Cu", "Cu", "Cu", "Cu", "Cu", "Cu", "Cu", "Cu", "Cu", "Cu", "Cl", "Cl", "Cl", "Cl", "Cl", "Cl"], "positions": [[1.259, 1.78, 2.0], [1.259, 5.34, 2.0], [3.776, 1.78, 2.0], [3.776, 5.34, 2.0], [6.294, 1.78, 2.0], [6.294, 5.34, 2.0], [8.811, 1.78, 2.0], [8.811, 5.34, 2.0], [2.518, 3.56, 3.259], [2.518, 0.0, 3.259], [5.035, 3.56, 3.259], [5.035, 0.0, 3.259], [7.552, 3.56, 3.259], [7.552, 0.0, 3.259], [0.0, 3.56, 3.259], [0.0, 0.0, 3.259], [3.776, 5.34, 4.518], [3.776, 1.78, 4.518], [6.294, 5.34, 4.518], [6.294, 1.78, 4.518], [8.811, 5.34, 4.518], [8.811, 1.78, 4.518], [1.259, 5.34, 4.518], [1.259, 1.78, 4.518], [5.033, 0.0, 5.793], [5.033, 3.56, 5.793], [7.555, 0.0, 5.793], [7.555, 3.56, 5.793], [-0.001, 0.0, 5.796], [-0.001, 3.56, 5.796], [2.518, 0.0, 5.795], [2.518, 3.56, 5.796], [6.293, 1.78, 7.037], [6.294, 5.34, 7.037], [8.806, 1.78, 7.057], [8.806, 5.34, 7.055], [1.258, 1.78, 7.055], [1.258, 5.34, 7.055], [3.78, 1.78, 7.053], [3.78, 5.34, 7.055], [7.532, 3.56, 8.348], [7.532, 0.001, 8.347], [-0.019, 3.56, 8.354], [-0.019, 0.001, 8.354], [2.534, 3.561, 8.353], [2.534, -0.001, 8.352], [5.052, 3.561, 8.346], [5.052, -0.001, 8.347], [8.822, 5.341, 9.586], [8.822, 1.78, 9.59], [1.256, 5.341, 9.579], [1.26, 1.78, 9.579], [3.765, 5.34, 9.589], [3.763, 1.78, 9.585], [6.293, 5.34, 9.583], [6.292, 1.78, 9.583], [0.007, -0.001, 10.875], [0.007, 3.562, 10.874], [2.509, 0.002, 10.872], [2.509, 3.559, 10.872], [5.033, 0.004, 10.871], [5.034, 3.556, 10.87], [7.552, -0.003, 10.87], [7.552, 3.564, 10.87], [-2.026, -1.78, 12.278], [-1.939, 1.78, 12.246], [1.26, 3.56, 12.694], [4.467, 5.339, 12.248], [4.557, 1.779, 12.281], [1.261, -0.002, 12.695]], "held_atoms": [0, 1, 2, 3, 4, 5, 6, 7, 8, 9, 10, 11, 12, 13, 14, 15, 16, 17, 18, 19, 20, 21, 22, 23], "kicked_atoms": [60], "direction_of_the_kick": [0, 0, 1], "moves_of_over_0.2_Å_by_the_end_of_the_trial_at_6.24_eV": {"Cu 47": [-0.05, 0.0, 0.26], "Cu 60": [-0.37, 0.17, 4.43], "Cl 67": [0.04, 0.17, 3.85], "Cl 68": [0.15, -0.59, 4.79], "Cl 69": [0.25, 0.02, 0.05]}}, "run_times": ["r²SCAN relaxation in VASP (70 atoms): 1,196 s on 32 vCPUs (AMD EPYC).", "single point in VASP (r²SCAN), 7 runs (67 to 70 atoms): 216 to 2,023 s each on 32 vCPUs (AMD EPYC, Intel Xeon).", "single points of a free atom or molecule in VASP, in several spin states (r²SCAN), 4 runs (1 to 3 atoms): 79 to 122 s each on 16 vCPUs (AMD EPYC).", "a leg of a r²SCAN trajectory in VASP, 10 runs (70 atoms): 2,699 to 6,899 s each on 32 vCPUs (AMD EPYC, Intel Xeon).", "a leg of a trajectory in VASP, with no result as it passed its time limit: 28,804 s on 32 vCPUs (Intel Xeon).", "a leg of a r²SCAN trajectory in VASP (70 atoms): 14,477 s on 60 vCPUs (Intel Xeon).", "single points in VASP (r²SCAN, r²SCAN+rVV10, PBEsol, RPBE), 2 runs (69 to 70 atoms): 536 to 615 s each on 32 vCPUs (AMD EPYC).", "single points of a free atom or molecule in VASP, in several spin states (r²SCAN, r²SCAN+rVV10, PBEsol, RPBE) (1 atoms): 105 s on 16 vCPUs (AMD EPYC).", "r²SCAN single point in VASP, with Bader's charges by critic2 (70 atoms): 296 s on 32 vCPUs (AMD EPYC)."]}